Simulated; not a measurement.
{"formula": "AgSb3", "space_group": "R-3m", "property": "orbital make-up of the electronic states", "method": {"name": "r²SCAN+rVV10, with Löwdin's projections of the states", "program": "our DFT code", "known_error": "In our tests on 61 crystals, our DFT code and VASP agreed within 0.05 eV on a centre and 1 point on a share nine times in ten, but another choice of orbitals often changes a share by 10 to 60% of itself, and typically moves a centre by 0.1 eV, or by 0.3 for an early metal's d and 0.7 for a metal's p."}, "notes": ["Our DFT code projects the states on free atoms' orbitals, made orthogonal by Löwdin's method, and our own script averages over energy, so counts and shares are approximate.", "A shell's centre is the mean energy of the middle 80% of its filled states, over all its element's atoms, and its marks are the means around their 10% and 90% points. Its count includes its share of the bonds, so a formally empty shell has one too.", "Energies are from the Fermi level, and states are counted down to −12 eV, or −17 for Sb 5s and Sb 5p. A shell may have gaps between its marks, so its centre is a mean and needn't be a level. Weight in a distant band can pull a mark far out, and the centre too.", "Densities of states are of both spins, and are converged to about 5%, except beside narrow peaks and in dips. Those at the Fermi level are averaged over about 0.1 eV, so beside a steep edge they take in its tail.", "The rest of the states lies in shells that aren't named, such as most elements' outer s, or in no orbital, as between the atoms. Most metals' empty p shells aren't projected on, so their neighbours' counts and shares take in part of that weight.", "These states are calculated without spin–orbit coupling, which would split Sb 5p."], "structure": {"cell": {"a": 4.196, "c": 20.374}, "sites": [["Ag", "3a", 0, 0, 0], ["Sb", "3b", 0, 0, 0.5], ["Sb", "6c", 0, 0, 0.2576]], "relaxed_in": "r²SCAN+rVV10", "starting_structure": "a calculated one from the Alexandria database"}, "values": {"filled_shells": {"Ag 4d": {"electrons_per_atom": 9.8, "centre_eV": -5.12, "lower_mark_eV": -5.6, "upper_mark_eV": -4.0}, "Sb 5s": {"electrons_per_atom": 1.8, "centre_eV": -9.19, "lower_mark_eV": -11.6, "upper_mark_eV": -3.5}, "Sb 5p": {"electrons_per_atom": 3.3, "centre_eV": -3.12, "lower_mark_eV": -7.5, "upper_mark_eV": -0.6}}, "states_at_the_fermi_level_per_eV_per_atom": 0.48, "mean_states_per_eV_per_atom_in_ranges_from_the_fermi_level": {"−1.5 to 0 eV": 0.5, "−0.3 to 0 eV": 0.49, "0 to 0.3 eV": 0.47, "0 to 1.5 eV": 0.41}, "shares_at_the_fermi_level_percent": {"Sb 5p": 81, "Sb 5s": 8, "Ag 4d": 4, "the rest": 7}, "states_at_the_fermi_level_per_eV_per_atom_of_its_element": {"Ag 4d": 0.084, "Sb 5s": 0.049, "Sb 5p": 0.52}}, "ground_state": {"method": "r²SCAN+rVV10", "program": "our DFT code", "energy_above_hull_meV_per_atom": 110, "magnetic_order": "none"}, "notes_on_the_results": {"notes": ["Within 1.5 eV of the Fermi level the density of states, per eV and atom and averaged over about 0.1 eV, is highest (0.60) at −1.30 eV. Within 1.5 eV of the Fermi level it is lowest (0.32) at +1.10 eV."]}, "run_times": {"this_property": ["Our DFT code, r²SCAN+rVV10 single point with density of states (4 atoms, 10×10×10 k-mesh, 18×18×18 k-mesh for the density of states): 13 s on 16 vCPUs (AMD EPYC)."]}}